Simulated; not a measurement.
{"formula": "LaPO4", "space_group": "P2_1/c", "property": "the gap and the moments in a hybrid functional", "method": {"name": "a hybrid functional, starting from the crystal as relaxed in r²SCAN", "program": "dft", "settings": {"hybrid": "r2SCANh"}, "run_in": "r²SCANh", "as_run": ["The DFT code calculated the crystal as relaxed in r²SCAN, with no atom moved, in r²SCANh, which has 10% exact exchange at every range, with the rest of exchange and correlation from r²SCAN."], "in_general": "Bands and any moments are made self-consistent in the hybrid from the ground state's magnetic order, with atoms held and without spin–orbit coupling. The less a crystal screens, the more exact exchange it needs. In our tests against 125 nonmagnetic solids' measured gaps, HSE06 was mostly nearer where PBE0 gave under 5 eV, which averaged 0.5 too wide. PBE0 was nearer above. Beyond 6.5 eV both fell short. The DFT code gives the levels and the moments, and our own scripts find the band edges among them."}, "notes": ["The DFT code calculated the crystal as relaxed in r²SCAN, with no atom moved, in r²SCANh, which has 10% exact exchange at every range, with the rest of exchange and correlation from r²SCAN."], "values": {"band_gap_by_r²SCANh_in_eV": 6.84}, "structure": {"cell": {"a": 6.511, "b": 7.098, "c": 8.299, "beta": 126.42}, "sites": [["La", "4e", 0.1818, 0.16, 0.2826], ["P", "4e", 0.3078, 0.6637, 0.1953], ["O", "4e", 0.1172, 0.6694, 0.6194], ["O", "4e", 0.1959, 0.5078, 0.2507], ["O", "4e", 0.3292, 0.6074, 0.0264], ["O", "4e", 0.4187, 0.215, 0.1291]], "relaxed_in": "r²SCAN", "starting_structure": "a measured one from the Crystallography Open Database"}, "notes_on_the_results": {"notes": ["Band gap (r²SCANh): 6.84 eV, indirect, from the zone-boundary point k = (0.5, 0, 0) to a point near k = (0.33, 0.33, −0.33). The least direct gap is 6.87 eV, at the zone-boundary point k = (0.5, 0, 0). r²SCAN's own gap is 5.37 eV, from the zone-boundary point k = (0.5, 0, 0) to a point near k = (0.32, 0, −0.37), and its least direct gap is 5.39 eV. Here k is in the reciprocal axes of the conventional cell."]}, "run_times": {"this_calculation": ["r²SCANh single point with band energies (24 atoms, 3×3×3 k-mesh, bands at 8 k-points): 3.2 min on 16 vCPUs (Intel Xeon)."]}}